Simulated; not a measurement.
{"formula": "La2Pd4Au2Ge", "space_group": "I4/mmm", "property": "Mössbauer parameters", "of": {"nucleus": "197Au"}, "method": {"name": "r²SCAN", "program": "dft", "known_error": "Those of linear gold(I) were 11 to 38% too small, and those of square-planar gold(III) up to 1.9 mm/s off, most of all where the measured one is near zero."}, "notes": ["Spin–orbit coupling is left out, which can move the gradients at and beside Au. In our tests it moved some heavy elements' by next to nothing, and Bi's in Bi₂Se₃ by over half.", "The line was fitted to shifts from −1.47 to +2.45 mm/s, so one outside that range may be further off."], "structure": {"cell": {"a": 6.298, "c": 9.225}, "sites": [["La", "4d", 0, 0.5, 0.25], ["Pd", "8h", 0.2749, 0.2749, 0], ["Au", "4e", 0, 0, 0.2846], ["Ge", "2a", 0, 0, 0]], "relaxed_in": "r²SCAN", "starting_structure": "a calculated one from the Alexandria database"}, "values": {"sites": {"Au": {"isomer_shift_mm_per_s": null, "quadrupole_splitting_mm_per_s": -2.43, "Vzz_1e21_V_per_m2": -22.9, "asymmetry": 0, "Vzz_axis": "along c (towards a neighbouring Ge)"}}}, "ground_state": {"method": "r²SCAN", "program": "dft", "energy_above_hull_meV_per_atom": 108, "magnetic_order": "none"}, "notes_on_the_results": {"notes": ["The parameters are for atoms at rest. Velocities are for the γ ray of 77.3 keV. The splitting has the sign of eQVzz, for the ground level's tabulated quadrupole moment Q of +547 mb (Stone, IAEA, INDC(NDS)-0833, 2021).", "At Au the isomer shift comes out as +5.92 mm/s.", "By Löwdin's projections in the DFT code, Au's d orbitals hold 9.62 electrons, and dxy + dx²−y² − (dxz + dyz)/2 − dz² is +0.01, with z along the axis of Vzz. These counts move charge from anions to cations, so they compare only between sites with like neighbours, and to about 0.03 electron. A positive imbalance makes Vzz more positive, but uneven p orbitals, which aren't counted, often outweigh it.", "The isomer shift is against a source in Pt, from the density at the nucleus by a straight line that is fitted to the measured shifts of 12 sites. It misses those by nearly a fifth of their range, so the shift isn't given as a value."]}, "run_times": {"this_property": ["r²SCAN single point with electric field gradients (9 atoms, 13×13×13 k-mesh): 3.3 min on 4 vCPUs (Intel Xeon).", "r²SCAN single point with electric field gradients on a coarser k-mesh as a check (9 atoms, 10×10×10 k-mesh): 83 s on 4 vCPUs (Intel Xeon).", "r²SCAN single point (9 atoms, 8×8×8 k-mesh): 22 s on 4 vCPUs (AMD EPYC).", "Together these used 20 vCPU-minutes."]}}